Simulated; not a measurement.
{"material": "amorphous Nb₀.₇Si₀.₃O₂.₃₅ on InAlAs₂", "family": "amorphous insulators on silicon, germanium and other cubic channels", "design": {"channel": "InAlAs2", "host": "Nb", "guest": "Si", "share": 0.3, "nitrogen": 0}, "what": "one cell of amorphous Nb₀.₇Si₀.₃O₂.₃₅", "formula": "Nb22O73Si9", "method": "Quenched from the melt with the learned potential PET-MAD, which also gave the vibrations, and relaxed with its cell in r²SCAN (our DFT code). The gap with vibrations is from one snapshot, so its difference from the gap at rest is noisy. A gap is at Γ. It passes over one filled level for every 20 anions, and up to as many empty ones that are spread over fewer than ten atoms. Our DFT code is version 0.2.0, and VASP is version 6.6.1, in our patched build r10. PET-MAD gives forces in two ways, as the gradient of its energy and by a quicker direct prediction, which needn't agree with it. This cell was quenched with the gradient, and the glasses in the method's own check against measurements with the direct forces. The optical permittivity is from r²SCAN in VASP.", "check_against_measurements": {"summary": "This method failed its check, against internal photoemission from one group on 12 channels and photoemission from seven groups on silicon. Between channels, a change in the insulator's conduction edge over the channel's valence edge was 0.68 eV off (root mean square), where 0.5 was allowed and predicting no change gives 0.70. A change of insulator was 0.69 eV off for electrons, against 0.64, and 0.87 for holes, against 0.92. Without silica, both were about twice as far off as predicting no change. Against internal photoemission, the conduction edges of insulators other than silica lay 0.5 eV too low on silicon, on average, and 0.5 eV too high on germanium. Barriers for holes were 0.7 eV too high on average, and Al₂O₃'s and HfO₂'s on silicon 0.9 to 2.3 eV too high. Nine of the alloy channels weren't compared, SiGe among them. The channel's gap, which the barrier for electrons subtracts, is unchecked, as are the density, the permittivity and the bonds.", "properties": {}}, "caveats": ["By our own rule, a cell is partly crystallised if its cations' strongest Bragg peak is over half a perfect crystal's. Glassy ones have 0.15 to 0.4 of it, and some lie between.", "The hybrid's gaps of these glasses can miss those of real films by about 2 eV either way. Silica's is 9.9 eV against a measured 8.9 (Afanas'ev and Stesmans, 2000)."], "quench_ps": 14.1, "partly_crystallised": false, "density_g_cm3": 3.219, "optical_permittivity_zz": 3.21, "gap_ev": {"r2scan": 3.761, "hse06": 4.823, "dielectric_dependent_pbe0": 6.162, "dielectric_dependent_pbe0_with_vibrations": 5.685}, "cations": {"Nb": {"anions_around": 5.091, "median_bond_angstrom": 1.927}, "Si": {"anions_around": 4.0, "median_bond_angstrom": 1.625}}, "largest_force_left_ev_angstrom": 0.046, "structure_from_learned_potential": {"lattice_angstrom": [[12.142, 0.0, 0.0], [0.0, 12.142, 0.0], [0.0, 0.0, 12.142]], "sites_fractional": [["O", 0.4849, 0.4566, 0.0725], ["O", 0.0607, 0.3436, 0.4259], ["O", 0.2161, 0.0183, 0.3549], ["O", 0.1509, 0.0516, 0.8209], ["O", 0.3392, 0.843, 0.376], ["O", 0.832, 0.9237, 0.4563], ["O", 0.4363, 0.8767, 0.1806], ["O", 0.537, 0.2495, 0.4106], ["Nb", 0.8337, 0.7134, 0.9619], ["O", 0.4485, 0.3537, 0.7187], ["Nb", 0.5598, 0.2912, 0.0551], ["O", 0.8928, 0.7047, 0.7957], ["O", 0.7842, 0.4107, 0.3687], ["Si", 0.7039, 0.9489, 0.9702], ["O", 0.3817, 0.5376, 0.8336], ["O", 0.0192, 0.0647, 0.1351], ["Nb", 0.2128, 0.4046, 0.379], ["O", 0.3659, 0.4157, 0.3435], ["O", 0.2242, 0.1137, 0.6297], ["O", 0.9185, 0.2705, 0.6022], ["Nb", 0.9654, 0.2364, 0.4652], ["Nb", 0.469, 0.7692, 0.3178], ["Nb", 0.0306, 0.7281, 0.7494], ["O", 0.055, 0.6373, 0.6229], ["O", 0.16, 0.7367, 0.4185], ["O", 0.4566, 0.2802, 0.1798], ["Nb", 0.4385, 0.5651, 0.9815], ["O", 0.1021, 0.2516, 0.7519], ["O", 0.5845, 0.9303, 0.0232], ["O", 0.7629, 0.716, 0.101], ["Nb", 0.9448, 0.2365, 0.7703], ["O", 0.596, 0.1481, 0.0711], ["O", 0.389, 0.0762, 0.4873], ["O", 0.2538, 0.2553, 0.4299], ["O", 0.6415, 0.0831, 0.5512], ["O", 0.692, 0.5732, 0.4931], ["Nb", 0.3449, 0.7811, 0.0837], ["O", 0.8615, 0.2115, 0.3487], ["O", 0.7937, 0.5665, 0.9297], ["Nb", 0.7462, 0.4356, 0.8634], ["O", 0.0961, 0.4838, 0.9555], ["O", 0.5244, 0.067, 0.2805], ["O", 0.143, 0.4281, 0.2445], ["Si", 0.0248, 0.4968, 0.2311], ["Nb", 0.6986, 0.9179, 0.5358], ["Nb", 0.1178, 0.6133, 0.0036], ["Nb", 0.5063, 0.3549, 0.3043], ["O", 0.8781, 0.3824, 0.8096], ["O", 0.0649, 0.1206, 0.4762], ["O", 0.9268, 0.4157, 0.1929], ["Si", 0.0286, 0.9971, 0.8049], ["O", 0.6589, 0.3285, 0.2004], ["Nb", 0.5094, 0.4949, 0.7509], ["Si", 0.7094, 0.5183, 0.3717], ["O", 0.7289, 0.9547, 0.6814], ["O", 0.2799, 0.6256, 0.0326], ["O", 0.5232, 0.1527, 0.7467], ["O", 0.6905, 0.3461, 0.9741], ["O", 0.4014, 0.6707, 0.2373], ["O", 0.9566, 0.0819, 0.7292], ["O", 0.1302, 0.6848, 0.8518], ["O", 0.7686, 0.2043, 0.7409], ["Si", 0.7418, 0.729, 0.2323], ["Nb", 0.4991, 0.0199, 0.1243], ["O", 0.9429, 0.1982, 0.9167], ["O", 0.2114, 0.8174, 0.1828], ["O", 0.7919, 0.9912, 0.0612], ["O", 0.4775, 0.2806, 0.9205], ["O", 0.9399, 0.7379, 0.4581], ["Nb", 0.9189, 0.0851, 0.0387], ["O", 0.6882, 0.0428, 0.8743], ["O", 0.5073, 0.6886, 0.4486], ["O", 0.0311, 0.8928, 0.3439], ["O", 0.5838, 0.4859, 0.3333], ["O", 0.0571, 0.5956, 0.1505], ["O", 0.9782, 0.717, 0.9983], ["O", 0.8435, 0.2137, 0.1223], ["Si", 0.1983, 0.1565, 0.7547], ["O", 0.7529, 0.8382, 0.9124], ["O", 0.6221, 0.7754, 0.264], ["Nb", 0.8141, 0.3105, 0.2342], ["O", 0.8395, 0.8095, 0.2758], ["Si", 0.9131, 0.8445, 0.3798], ["O", 0.3052, 0.8558, 0.972], ["O", 0.3134, 0.2016, 0.8023], ["O", 0.0441, 0.8818, 0.7349], ["O", 0.5329, 0.602, 0.6416], ["O", 0.9991, 0.5499, 0.3522], ["Nb", 0.6706, 0.097, 0.7313], ["Nb", 0.1916, 0.8659, 0.3233], ["Si", 0.5991, 0.6573, 0.5382], ["Nb", 0.527, 0.0853, 0.4319], ["O", 0.7593, 0.6089, 0.2877], ["Nb", 0.227, 0.1158, 0.4752], ["O", 0.97, 0.9798, 0.9212], ["O", 0.5757, 0.5364, 0.889], ["O", 0.5737, 0.9271, 0.4391], ["O", 0.6597, 0.4317, 0.7365], ["O", 0.4788, 0.7039, 0.0238], ["Nb", 0.0605, 0.6372, 0.4663], ["O", 0.3813, 0.0709, 0.0681], ["Si", 0.4387, 0.2439, 0.7973], ["O", 0.6647, 0.7701, 0.5721], ["O", 0.1889, 0.5207, 0.4688]]}, "structure_after_r2scan": {"lattice_angstrom": [[11.728, 0.25, -0.138], [0.25, 12.605, -0.114], [-0.138, -0.114, 12.098]], "sites_fractional": [["O", 0.4779, 0.4585, 0.0679], ["O", 0.0792, 0.3895, 0.4715], ["O", 0.1842, 0.0248, 0.3541], ["O", 0.1581, 0.0444, 0.8105], ["O", 0.3361, 0.8632, 0.37], ["O", 0.8129, 0.8952, 0.4522], ["O", 0.4394, 0.8792, 0.1736], ["O", 0.5525, 0.2281, 0.4139], ["Nb", 0.8254, 0.7038, 0.9586], ["O", 0.4341, 0.3529, 0.7151], ["Nb", 0.549, 0.2967, 0.0583], ["O", 0.8979, 0.7125, 0.7971], ["O", 0.844, 0.4451, 0.4405], ["Si", 0.7033, 0.9476, 0.9668], ["O", 0.3713, 0.539, 0.8297], ["O", 0.0383, 0.0409, 0.1221], ["Nb", 0.2317, 0.4087, 0.3965], ["O", 0.393, 0.4119, 0.371], ["O", 0.2032, 0.1087, 0.6164], ["O", 0.9133, 0.2959, 0.6153], ["Nb", 0.9447, 0.3201, 0.4751], ["Nb", 0.468, 0.777, 0.3194], ["Nb", 0.0355, 0.7378, 0.7428], ["O", 0.081, 0.6448, 0.6242], ["O", 0.1696, 0.7471, 0.4141], ["O", 0.4579, 0.2958, 0.1905], ["Nb", 0.4343, 0.5676, 0.9794], ["O", 0.0981, 0.2437, 0.7555], ["O", 0.5767, 0.944, 0.0121], ["O", 0.7575, 0.6856, 0.0997], ["Nb", 0.939, 0.2277, 0.7732], ["O", 0.578, 0.155, 0.0716], ["O", 0.3725, 0.0813, 0.4742], ["O", 0.2561, 0.2613, 0.4328], ["O", 0.6246, 0.0617, 0.5592], ["O", 0.6997, 0.6002, 0.506], ["Nb", 0.3449, 0.7859, 0.081], ["O", 0.8552, 0.2503, 0.3479], ["O", 0.7931, 0.565, 0.9091], ["Nb", 0.7349, 0.4325, 0.8692], ["O", 0.0965, 0.5055, 0.9084], ["O", 0.5082, 0.0662, 0.273], ["O", 0.1583, 0.4147, 0.2582], ["Si", 0.0424, 0.4904, 0.2305], ["Nb", 0.6857, 0.9048, 0.5418], ["Nb", 0.1155, 0.6153, 0.9892], ["Nb", 0.5294, 0.3426, 0.3236], ["O", 0.8694, 0.3653, 0.8296], ["O", 0.0443, 0.1861, 0.4551], ["O", 0.936, 0.4132, 0.204], ["Si", 0.0333, 0.9931, 0.7882], ["O", 0.6651, 0.3296, 0.2027], ["Nb", 0.4974, 0.489, 0.7447], ["Si", 0.7357, 0.5207, 0.405], ["O", 0.7414, 0.9498, 0.6792], ["O", 0.2793, 0.6325, 0.0275], ["O", 0.5277, 0.1586, 0.7487], ["O", 0.686, 0.3528, 0.9874], ["O", 0.3938, 0.6857, 0.237], ["O", 0.9574, 0.081, 0.7184], ["O", 0.1319, 0.7147, 0.859], ["O", 0.7676, 0.1958, 0.7316], ["Si", 0.7433, 0.7003, 0.2326], ["Nb", 0.4853, 0.025, 0.1173], ["O", 0.947, 0.1802, 0.9163], ["O", 0.2046, 0.8266, 0.1768], ["O", 0.798, 0.9834, 0.0589], ["O", 0.467, 0.2864, 0.9186], ["O", 0.9475, 0.7284, 0.4663], ["Nb", 0.9304, 0.0646, 0.0279], ["O", 0.6987, 0.0367, 0.8701], ["O", 0.4959, 0.6914, 0.4483], ["O", 0.0164, 0.8852, 0.3452], ["O", 0.6268, 0.4471, 0.3819], ["O", 0.0719, 0.5614, 0.1293], ["O", 0.9714, 0.7109, 0.0079], ["O", 0.859, 0.1972, 0.1163], ["Si", 0.1952, 0.148, 0.7454], ["O", 0.7421, 0.83, 0.9199], ["O", 0.6235, 0.7567, 0.2666], ["Nb", 0.8269, 0.3033, 0.2108], ["O", 0.8453, 0.7752, 0.2734], ["Si", 0.9078, 0.8221, 0.3821], ["O", 0.3112, 0.8569, 0.9659], ["O", 0.3131, 0.1939, 0.7897], ["O", 0.0457, 0.8839, 0.7131], ["O", 0.5216, 0.5937, 0.6382], ["O", 0.0252, 0.5653, 0.3396], ["Nb", 0.6732, 0.0898, 0.7268], ["Nb", 0.1817, 0.8755, 0.3183], ["Si", 0.5851, 0.6636, 0.5469], ["Nb", 0.5129, 0.0742, 0.4267], ["O", 0.7589, 0.5856, 0.2935], ["Nb", 0.1919, 0.1323, 0.464], ["O", 0.9756, 0.9692, 0.9042], ["O", 0.5718, 0.5308, 0.8834], ["O", 0.5615, 0.9202, 0.4309], ["O", 0.6502, 0.4165, 0.737], ["O", 0.4823, 0.6981, 0.0247], ["Nb", 0.0882, 0.6413, 0.4654], ["O", 0.3579, 0.0729, 0.0656], ["Si", 0.4346, 0.2471, 0.7932], ["O", 0.6315, 0.7763, 0.5957], ["O", 0.2237, 0.5378, 0.4704]]}, "run_times": ["r²SCAN and HSE06 on the channel's crystal in our DFT code (8 atoms): 322 s on 16 vCPUs (Intel Xeon).", "melt and quench of the insulator on the channel with PET-MAD, 10 runs (244 atoms): 637 to 1,493 s each on 16 vCPUs (AMD EPYC, Intel Xeon).", "r²SCAN relaxation of the stack in our DFT code, 10 runs (244 atoms): 249 to 1,093 s each on 16 vCPUs (AMD EPYC, Intel Xeon).", "melt, quench and vibrations of the glass with PET-MAD, on its energy's gradient, 6 runs (104 atoms): 2,928 to 3,468 s each on 4 vCPUs (AMD EPYC, Intel Xeon).", "r²SCAN relaxation of the glass in our DFT code, 6 runs (104 atoms): 152 to 930 s each on 16 vCPUs (AMD EPYC, Intel Xeon).", "levels of the glass in our DFT code, once with HSE06 and twice with dielectric-dependent PBE0, 6 runs (104 atoms): 268 to 694 s each on 16 vCPUs (AMD EPYC, Intel Xeon)."]}